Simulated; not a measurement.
{"formula": "Mo3Te4Se2", "space_group": "P3m1", "property": "effective masses", "method": {"name": "r²SCAN+rVV10 without spin–orbit coupling or phonons, as the bare bands' conductivity masses, averaged over each edge's carriers at 300 K", "program": "The DFT code and BoltzTraP2 26.3.1", "known_error": "In our tests against HSE06 with spin–orbit coupling, r²SCAN's mean masses were 8% off for the electrons of 12 semiconductors and 13% off for the holes of nine, which were mostly too light."}, "notes": ["A carrier's mass is the harmonic mean over directions.", "The distance to the next band is the least at one k-point, among the states within 0.1 eV of the edge.", "Spin–orbit coupling on its heavy atoms can change the masses markedly.", "Values are capped at 50 mₑ. A heavier mass is only rough, and the interpolation's noise can make it far too light."], "caution": "The crystal's structure or ground state is in some doubt; see the notes after the results.", "structure": {"cell": {"a": 3.457, "c": 21.417}, "sites": [["Mo", "1a", 0, 0, 0], ["Mo", "1a", 0, 0, 0.3479], ["Mo", "1b", "1/3", "2/3", 0.6648], ["Te", "1a", 0, 0, 0.5795], ["Te", "1a", 0, 0, 0.7501], ["Te", "1b", "1/3", "2/3", 0.0853], ["Te", "1b", "1/3", "2/3", 0.9147], ["Se", "1b", "1/3", "2/3", 0.2728], ["Se", "1b", "1/3", "2/3", 0.4232]], "relaxed_in": "r²SCAN+rVV10", "starting_structure": "a calculated one from the Alexandria database"}, "values": {"electron_mass_mₑ": 0.68, "electron_masses_by_direction_mₑ": {"in the ab plane": 0.46, "along c": "over 50"}, "electron_density_of_states_mass_mₑ": 1.5, "effective_density_of_conduction_states_at_300_K_per_cm3": 4.4e+19, "conduction_bottom_at": "H", "distance_to_the_next_conduction_band_eV": 0.89, "hole_mass_mₑ": 1.3, "hole_masses_by_direction_mₑ": {"in the ab plane": 0.86, "along c": "over 50"}, "hole_density_of_states_mass_mₑ": 2.1, "effective_density_of_valence_states_at_300_K_per_cm3": 7.4e+19, "valence_top_at": "H", "distance_to_the_next_valence_band_eV": 0.1}, "ground_state": {"method": "r²SCAN+rVV10", "program": "dft", "energy_above_hull_meV_per_atom": 38, "magnetic_order": "none"}, "notes_on_the_results": {"notes": ["Electrons, whose edge lies at H: 0.46 mₑ in the ab plane and over 100000 along c, with a harmonic mean of 0.68. Their density-of-states mass, with all bands and valleys, is 1.45 mₑ. At the edge's own wavevector, the next band lies 0.97 eV higher. Among the states within 0.1 eV of the edge, that vertical distance falls to about 0.89 eV.", "Holes, whose edge lies at H: 0.86 mₑ in the ab plane and 120 along c, with a harmonic mean of 1.29. Their density-of-states mass, with all bands and valleys, is 2.05 mₑ. At the edge's own wavevector, the next band lies 0.11 eV lower. Among the states within 0.1 eV of the edge, that vertical distance falls to about 0.10 eV.", "The remaining notes are on the crystal's structure and ground state.", "In r²SCAN+rVV10, a gap as narrow as this crystal's is often half the real one, or less."]}, "run_times": {"this_property": ["r²SCAN+rVV10 single point with band energies, 2 runs (9 atoms, 144 k-points): 13 s (bands at 1 k-point) and 22 s (bands at 38 k-points) on 4 vCPUs (AMD EPYC).", "r²SCAN+rVV10 single point with band energies, 4 runs (9 atoms, 144 k-points): from 12 s (bands at 66 k-points) to 40 s (bands at 320 k-points) on 16 vCPUs (AMD EPYC), summing to 91 s.", "BoltzTraP2, band interpolation and Boltzmann transport (9 atoms, 3 bands, 201 irreducible k-points): 5 s on 4 vCPUs (AMD EPYC).", "Together these used 27 vCPU-minutes."]}}